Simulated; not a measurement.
{"material": "amorphous LaAlO₃", "defect": "Ti in place of Al", "method": "These results are calculated by density functional theory, in the hybrid HSE06 unless a key names another functional. The film is modelled by 6 periodic cells, with no surface, which were chosen from 8 for a low energy and a wide gap. First the learned potential PET-MAD-S 1.6 quenched them from the melt at about 60 K/ps, with springs to keep hot anions from pairing. r²SCAN then aged each by keeping whichever of over 100 local disturbances lowered it, and r²SCAN+rVV10 relaxed it to zero stress. Plain r²SCAN then relaxed its atoms once more. Each site is a random Al atom of a cell. The film only relaxes about the defect, and isn't melted or annealed with it, so an impurity that was there during growth may be bonded otherwise. Our plane-wave PAW DFT code relaxed each charge at fixed volume and spin, first in r²SCAN (500 eV) from distorted starts and from the neighbouring charges' structures, and then in HSE06 (450 eV) from the best of those, at the k-point (¼, ¼, ¼), with Γ too for the band edges. Spin–orbit coupling and zero-point motion are left out. Charged cells have Kumagai and Oba's correction, and vertical levels that of Gake et al., both in our own code, with the film's dielectric constants from perturbation theory in r²SCAN, at Γ in one to three of its cells.", "known_error": "In our tests, mostly on vacancies, H and main-group guests in oxides and nitrides, a site's thermodynamic level in HSE06 moved by 0.05 eV in VASP at the same structures (root mean square), by 0.2 in a cell four times as large, and by 0.2 with 60% more starts, which moved a mean of six sites by 0.1. Most hardly moved, and a few by 1 eV or more. Those starts moved HSE06's vertical levels by 0.4 eV, and formation energies in both HSE06 and r²SCAN by 0.2, apart from two sites in Si₃N₄. Where we compared them, HSE06's gaps of such cells lay from about 1.5 eV under measured ones (SiO₂ and AlN) to about 1 over (Nb₂O₅), so whether a level near an edge is in a real film's gap isn't settled.", "check_against_measurements": "In HSE06, eleven vertical levels in amorphous oxides were 0.9 eV from measured absorption, photoemission and detrapping energies (root mean square), which misses our bar of 0.6, though an absorption also has the attraction that these leave out. The error in a change was 1.2 eV, against 2.1 for predicting none. HSE06's thermodynamic levels in two silicate glasses failed against redox potentials in melts: under 80% of pairs were in order, and changes were worse than predicting none. A melt compensates each charge and these cells don't, and the errors follow the defect's charge, by about 1 eV for each unit.", "definitions": "A level is the Fermi level at which two relaxed charges are equal in energy, whatever barrier lies between them. A vertical level keeps the atoms of its first charge, and has no attraction between electron and hole. Each method's edges are its own highest filled and lowest empty levels of the same cell with nothing added. They can be tail states, and they and the film's own traps can lie on the miscoordinated atoms that a fast quench leaves. U is the level at which a charge gains an electron less that at which it loses one. It is given only at sites where every carrier is on or beside the defect, and the spin on the Ti changes in both steps with no bond between anions made or broken, so its mean needn't be the difference of the mean levels. A carrier counts as spread if under about half of it lies in a sphere of 15 atoms' volume. So small a cell can't hold a shallow, hydrogen-like state. A state with no unpaired electron is spin-restricted. Each method has its own state of each charge, which is the lowest that it found, except that one with a spread carrier has to be 0.7 eV lower to count, and one with a carrier trapped elsewhere 0.5 eV. Charges that weren't tried can be lower, as the film itself can trap further carriers. A bond is any contact within 0.45 Å of the covalent radii's sum that no third atom bridges at over 80°. Formation energies have the Fermi level at the method's own valence edge, and exchange atoms with ω-Ti and fcc Al. They leave out what the glass itself gained, where undoing the defect shows a gain. If the Ti held all the change, its formal valence would be the charge plus 3. An atom's spin or share is that in its Voronoi cell.", "charges_tried": ["+1", "0", "−1"], "site": "1 of 6", "place_angstrom": [3.88, 0.74, 11.05], "bonds_of_the_Al_that_was_there_in_r2scan": "O at 1.75, O at 1.78, O at 1.78, O at 1.83 Å", "the_host_cells_atoms_by_number_of_bonds_in_r2scan": {"Al": {"4": 18, "5": 3}, "La": {"6": 6, "7": 9, "8": 5, "9": 1}, "O": {"3": 19, "4": 42, "5": 2}}, "structure_before_relaxing_made_from_the_r2scan_host": {"lattice_angstrom": [[11.308, -0.097, 0.206], [-0.097, 11.416, 0.007], [0.204, 0.007, 11.607]], "positions_angstrom": {"Al1": [1.47, 2.74, 6.25], "Al2": [2.61, 8.55, 4.9], "Al3": [5.11, 5.37, 9.05], "Al4": [10.72, 0.56, 5.37], "Al5": [3.9, 3.0, 1.41], "Al6": [9.84, 9.94, 7.42], "Al7": [2.59, 4.5, 3.79], "Al8": [10.85, 7.65, 5.43], "Al9": [9.4, 4.23, 0.49], "Al10": [4.68, 2.21, 4.29], "Al11": [1.26, 10.45, 0.66], "Al12": [3.54, 9.13, 10.35], "Al13": [1.08, 6.88, 10.67], "Al14": [7.06, 7.38, 7.76], "Al15": [10.46, 9.15, 10.4], "Al16": [0.74, 9.8, 3.15], "Al17": [0.61, 4.41, 1.35], "Al18": [4.67, 7.02, 3.39], "Al19": [3.34, 0.16, 5.91], "Al20": [7.64, 9.97, 2.11], "La21": [6.93, 4.98, 2.39], "La22": [7.05, 3.17, 10.75], "La23": [7.0, 4.27, 6.32], "La24": [4.63, 10.68, 2.52], "La25": [1.61, 1.46, 2.86], "La26": [2.09, 5.69, 7.29], "La27": [3.55, 5.96, 0.56], "La28": [10.14, 7.19, 1.77], "La29": [7.06, 10.79, 10.01], "La30": [7.03, 7.64, 11.42], "La31": [4.37, 8.85, 7.37], "La32": [9.77, 5.81, 8.59], "La33": [1.37, 3.31, 9.9], "La34": [1.24, 11.2, 8.58], "La35": [10.24, 0.76, 11.65], "La36": [6.98, 11.3, 6.13], "La37": [7.73, 7.98, 4.71], "La38": [4.73, 2.14, 8.08], "La39": [10.33, 4.53, 4.85], "La40": [9.42, 1.89, 8.11], "La41": [8.16, 1.67, 3.16], "O42": [8.83, -0.09, 1.9], "O43": [5.46, 1.11, 10.31], "O44": [1.05, 4.07, 3.05], "O45": [3.28, 5.95, 3.18], "O46": [8.37, 1.33, 10.23], "O47": [6.22, 4.05, 8.69], "O48": [2.42, 3.74, 0.78], "O49": [3.03, 7.37, 6.08], "O50": [0.83, 0.72, 0.96], "O51": [9.27, 3.98, 6.99], "O52": [4.03, 8.61, 3.82], "O53": [9.3, 4.18, 10.26], "O54": [8.14, 8.28, 2.21], "O55": [8.94, 9.78, 10.97], "O56": [5.25, 9.03, 9.96], "O57": [11.01, 3.25, 0.4], "O58": [10.76, 9.21, 8.68], "O59": [0.01, 11.2, 3.86], "O60": [0.2, 9.25, 1.59], "O61": [5.29, 3.91, 0.98], "O62": [2.28, 4.11, 5.46], "O63": [8.03, 6.43, 6.65], "O64": [5.95, 1.5, 3.35], "O65": [5.06, 2.96, 5.77], "O66": [0.86, 5.82, 9.3], "O67": [6.89, 10.2, 3.76], "O68": [5.47, 5.98, 10.64], "O69": [3.55, 4.52, 8.88], "O70": [0.3, 2.2, 5.05], "O71": [9.04, 0.99, 5.26], "O72": [10.21, 4.85, 2.09], "O73": [9.87, 6.86, 4.19], "O74": [2.8, 9.53, 8.83], "O75": [7.05, 1.78, 7.45], "O76": [2.47, 1.4, 6.81], "O77": [3.68, 3.2, 3.19], "O78": [5.31, 6.98, 1.72], "O79": [2.21, 10.49, 2.44], "O80": [11.23, 1.38, 9.61], "O81": [0.78, 3.56, 7.61], "O82": [0.45, 10.33, 10.75], "O83": [5.43, 6.63, 7.86], "O84": [3.59, 0.8, 4.32], "O85": [8.13, 3.95, 4.2], "O86": [8.21, 5.77, 0.66], "O87": [6.28, 10.05, 0.96], "O88": [6.06, 6.34, 4.24], "O89": [0.99, 5.96, 0.57], "O90": [4.71, 11.34, 6.86], "O91": [3.79, 1.29, 1.13], "O92": [8.23, 3.04, 1.16], "O93": [2.86, 1.42, 9.79], "O94": [11.26, 6.31, 6.47], "O95": [3.17, 10.48, 11.45], "O96": [10.81, 7.54, 10.97], "O97": [0.94, 8.45, 4.29], "O98": [9.76, 8.92, 5.99], "O99": [7.98, 7.35, 9.24], "O100": [2.65, 7.69, 10.85], "O101": [6.69, 8.86, 6.8], "O102": [10.95, -0.05, 6.99], "O103": [2.56, 10.01, 5.87], "O104": [8.41, 10.8, 7.94], "Ti105": [3.88, 0.74, 11.05]}}, "gap_in_hse06_ev": 5.22, "gap_in_r2scan_ev": 4.06, "levels": [{"charges": "+1/0", "above_valence_edge_in_hse06_ev": 3.31, "below_conduction_edge_in_hse06_ev": 1.91, "above_valence_edge_in_r2scan_ev": 2.8}, {"charges": "0/−1", "above_valence_edge_in_hse06_ev": 4.74, "below_conduction_edge_in_hse06_ev": 0.48, "above_valence_edge_in_r2scan_ev": 3.87}], "vertical_levels": [{"from_charge": "+1", "to_charge": "0", "above_valence_edge_in_hse06_ev": 5.03, "below_conduction_edge_in_hse06_ev": 0.18}, {"from_charge": "0", "to_charge": "+1", "above_valence_edge_in_hse06_ev": 1.71, "below_conduction_edge_in_hse06_ev": 3.51}, {"from_charge": "−1", "to_charge": "0", "above_valence_edge_in_hse06_ev": 3.4, "below_conduction_edge_in_hse06_ev": 1.81}], "u_by_charge_in_hse06_ev": {"0": 1.43}, "states_in_hse06": [{"charge": "+1", "unpaired_electrons": 0, "lowest_of_the_charges_tried_at_fermi_levels": "below 3.31 eV", "formation_energy_in_r2scan_ev": -2.35, "correction_included_in_hse06_ev": 0.2, "bonds_of_the_added_Ti": "O at 1.76, O at 1.78, O at 1.94, O at 2.08, O at 2.19 Å", "other_minima": [{"uncorrected_energy_over_this_in_hse06_ev": 0.13, "unpaired_electrons": 0}], "unpaired_electrons_tried_in_either_method": [0], "starts": {"HSE06": 2, "r²SCAN": 10}, "largest_force_ev_per_angstrom": 0.016, "relaxed_positions_of_atoms_that_moved_over_0.15_angstrom": {"Al2": [2.61, 8.67, 5.15], "Al10": [4.8, 2.33, 4.31], "Al11": [1.16, 10.33, 0.66], "Al12": [3.64, 9.1, 10.62], "Al16": [0.72, 9.8, 3.32], "Al19": [3.58, 0.19, 5.94], "La21": [6.87, 4.71, 2.51], "La22": [7.12, 3.34, 10.77], "La23": [7.11, 4.15, 6.27], "La24": [4.52, 10.38, 2.48], "La31": [4.4, 8.96, 7.69], "La41": [8.31, 1.65, 3.21], "O45": [3.36, 5.81, 3.08], "O49": [2.97, 7.58, 6.45], "O50": [0.81, 0.56, 1.05], "O52": [3.96, 8.51, 4.0], "O56": [5.3, 8.9, 10.13], "O59": [-0.2, 11.18, 3.83], "O60": [0.38, 9.15, 1.74], "O64": [6.23, 2.41, 3.38], "O65": [4.96, 3.11, 5.84], "O67": [6.86, 10.36, 3.71], "O68": [5.6, 5.86, 10.67], "O72": [10.32, 4.97, 1.97], "O74": [3.29, 10.43, 9.48], "O75": [7.08, 1.86, 7.31], "O76": [2.61, 1.44, 6.7], "O77": [3.57, 3.02, 3.18], "O78": [4.99, 7.35, 1.58], "O79": [2.25, 10.57, 3.05], "O84": [4.2, 0.67, 4.38], "O85": [8.39, 4.01, 4.21], "O86": [8.1, 5.69, 0.78], "O88": [6.07, 6.39, 4.01], "O89": [1.12, 5.88, 0.4], "O90": [4.83, 11.36, 7.05], "O91": [3.8, 1.16, 1.05], "O93": [2.84, 1.56, 9.85], "O95": [3.16, 10.14, 11.98], "O97": [0.94, 8.53, 4.54], "O100": [2.66, 7.67, 10.47], "O103": [2.65, 10.12, 6.13], "Ti105": [3.84, 0.51, 10.84]}}, {"charge": "0", "unpaired_electrons": 1, "carriers": "on or beside the defect", "lowest_of_the_charges_tried_at_fermi_levels": "above 3.31 eV and below 4.74 eV", "formation_energy_in_r2scan_ev": 0.45, "bonds_of_the_added_Ti": "O at 1.85, O at 1.86, O at 1.97, O at 2.08 Å", "atoms_with_most_spin": [{"atom": "Ti105", "spin": 0.85}], "unpaired_electrons_tried_in_either_method": [1], "starts": {"HSE06": 2, "r²SCAN": 12}, "largest_force_ev_per_angstrom": 0.008, "relaxed_positions_of_atoms_that_moved_over_0.15_angstrom": {"Al10": [4.81, 2.41, 4.4], "Al11": [1.05, 10.43, 0.53], "Al19": [3.6, 0.17, 5.95], "La21": [6.93, 4.82, 2.48], "La22": [7.07, 3.33, 10.77], "La23": [7.09, 4.17, 6.23], "La24": [4.58, 10.51, 2.57], "La31": [4.36, 8.88, 7.52], "La35": [10.23, 1.03, 11.62], "O42": [8.78, 0.0, 1.72], "O43": [5.48, 1.34, 10.35], "O54": [8.18, 8.41, 2.28], "O55": [8.75, 9.52, 10.93], "O59": [-0.18, 11.22, 3.79], "O60": [0.39, 9.25, 1.67], "O62": [2.12, 4.21, 5.41], "O64": [6.24, 2.57, 3.47], "O65": [4.89, 3.21, 5.92], "O67": [6.88, 10.48, 3.66], "O68": [5.6, 5.85, 10.63], "O72": [10.31, 4.97, 1.97], "O74": [2.74, 9.63, 8.95], "O75": [7.05, 1.86, 7.24], "O76": [2.56, 1.41, 6.61], "O77": [3.56, 3.07, 3.3], "O79": [2.3, 10.63, 3.05], "O82": [0.21, 10.43, 10.72], "O84": [4.39, 0.7, 4.49], "O85": [8.42, 4.01, 4.19], "O89": [1.12, 5.88, 0.47], "O90": [4.78, 11.35, 7.15], "O91": [3.91, 1.18, 1.36], "O95": [2.99, 10.33, 11.65], "O97": [0.94, 8.53, 4.43], "O100": [2.73, 7.58, 10.74], "O103": [2.76, 10.06, 5.93]}}, {"charge": "−1", "unpaired_electrons": 0, "carriers": "on or beside the defect", "lowest_of_the_charges_tried_at_fermi_levels": "above 4.74 eV", "formation_energy_in_r2scan_ev": 4.32, "correction_included_in_hse06_ev": 0.0, "bonds_of_the_added_Ti": "O at 1.83, O at 1.86, O at 2.03, O at 2.26 Å", "other_minima": [{"uncorrected_energy_over_this_in_hse06_ev": -0.31, "unpaired_electrons": 2, "carriers": "some trapped elsewhere in the film"}], "unpaired_electrons_tried_in_either_method": [0, 2], "starts": {"HSE06": 2, "r²SCAN": 13}, "largest_force_ev_per_angstrom": 0.025, "relaxed_positions_of_atoms_that_moved_over_0.15_angstrom": {"Al5": [3.87, 2.86, 1.31], "Al10": [4.79, 2.39, 4.32], "Al11": [1.04, 10.44, 0.55], "Al19": [3.59, 0.17, 5.92], "La21": [6.91, 4.78, 2.48], "La22": [7.03, 3.32, 10.77], "La23": [7.1, 4.13, 6.22], "La24": [4.56, 10.47, 2.52], "La25": [1.7, 1.35, 2.95], "La31": [4.35, 8.88, 7.54], "La35": [10.25, 1.06, 11.63], "O42": [8.79, -0.02, 1.7], "O43": [5.55, 1.37, 10.3], "O49": [2.99, 7.46, 6.21], "O54": [8.18, 8.4, 2.3], "O55": [8.74, 9.48, 10.92], "O59": [-0.18, 11.2, 3.82], "O60": [0.34, 9.25, 1.68], "O62": [2.15, 4.2, 5.4], "O64": [6.27, 2.52, 3.47], "O65": [4.91, 3.17, 5.86], "O67": [6.89, 10.49, 3.66], "O68": [5.57, 5.84, 10.63], "O74": [2.72, 9.57, 8.95], "O75": [7.06, 1.85, 7.25], "O76": [2.57, 1.41, 6.6], "O77": [3.56, 3.07, 3.2], "O79": [2.28, 10.55, 3.08], "O81": [0.96, 3.53, 7.64], "O82": [0.19, 10.44, 10.74], "O84": [4.29, 0.7, 4.42], "O85": [8.43, 3.99, 4.2], "O90": [4.8, 11.34, 7.09], "O91": [3.91, 1.1, 1.45], "O93": [2.89, 1.32, 9.57], "O95": [2.97, 10.32, 11.7], "O97": [0.93, 8.51, 4.45], "O100": [2.73, 7.59, 10.77], "O103": [2.72, 10.06, 5.96]}}]}